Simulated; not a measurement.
{"formula": "SrZn2As2", "space_group": "P-3m1", "property": "point defect", "of": {"defect": "interstitial Zn"}, "method": {"name": "r²SCAN supercell at one k-point, searched from several starting structures in PBEsol, corrected for its size, and set against HSE06's band edges", "program": "VASP 6.6.1, with our DFT code for the band edges and the permittivity, and pydefect 0.10.1 for the correction", "known_error": "This sort of defect wasn't checked systematically, but donors' levels deeper than 0.1 eV were 0.4 eV from measured ones on average, and anion vacancies' 0.6 eV; formation energies were 0.5 eV off for Schottky and Frenkel pairs, nearly all in halides, and a like calculation of neutral oxygen vacancies was 0.8 eV off."}, "notes": ["Charges from +2 to −2 were calculated, in a supercell of 50 atoms whose images lie 10.3 Å apart. There, at one mean-value k-point, away from Γ, VASP relaxed nine defect structures with PBEsol, and then, with r²SCAN, the best at each charge that the defect held. A relaxation stops, often at its first step in the second functional, once it is predicted to gain under 4 meV more in the first or 8 meV in the second, and that gain is counted. One that runs out of steps may have up to 50 meV left. The size correction (after Kumagai and Oba) uses a static permittivity of 17 to 20 by axis."], "caution": "Some of these results are doubtful; see the notes after them.", "values": {"host_band_gap_eV": 1.14, "stable_charges": [2, 1, 0], "transition_levels": [{"charges": "+2/+1", "above_valence_band_eV": 0.39, "below_conduction_band_eV": 0.76}, {"charges": "+1/0", "above_valence_band_eV": 0.74, "below_conduction_band_eV": 0.4}], "formation_energy_with_fermi_level_at_valence_band_top_eV": {"+2": 1.23, "+1": 1.62, "0": 2.36, "-1": 4.22}, "formation_energy_with_fermi_level_in_mid_gap_eV": 2.19, "growth_for_these_energies": {"favours_the_defect": "most", "chemical_potentials_from_elements_at_0_K_eV": {"Zn": 0.0}, "in_equilibrium_with": ["solid Zn₃As₂ from the Materials Project", "solid Sr₄Zn₅₁ from the Materials Project"]}, "opposite_growth": {"chemical_potentials_from_elements_at_0_K_eV": {"Zn": -0.65}, "in_equilibrium_with": ["solid Sr₃As₄ from the Materials Project", "solid SrAs₃ from the Materials Project"], "adds_to_formation_energy_eV": 0.64}, "unpaired_electrons": {"+2": 0, "+1": 1, "0": 0}, "capture_of_a_carrier": {"charge_before": 0, "captures": "hole", "zero_phonon_line_eV": 0.74, "relaxation_energy_eV": 0.14, "mean_phonon_energy_meV": null, "huang_rhys_factor": null, "classical_barrier_to_nonradiative_capture_eV": null, "emission_peak_if_radiative_eV": 0.6, "emission_width_at_300_K_eV": 0.2}}, "structure": {"cell": {"a": 4.214, "c": 7.271}, "sites": [["Sr", "1a", 0, 0, 0], ["Zn", "2d", "1/3", "2/3", 0.3713], ["As", "2d", "1/3", "2/3", 0.7278]], "relaxed_in": "r²SCAN", "starting_structure": "a calculated one from the Materials Project"}, "ground_state": {"method": "r²SCAN", "program": "our DFT code", "energy_above_hull_meV_per_atom": 0, "magnetic_order": "none"}, "notes_on_the_results": {"notes": ["Aligned by the mean electrostatic potential, HSE06's valence-band top lies 0.19 eV below r²SCAN's, and its conduction-band bottom 0.24 eV above r²SCAN's, whose gap is 0.71 eV with the supercell's settings. Unless it is said below, a deep level stays put while those edges move, so its depth changes by that edge's shift.", "At a charge of +2, it has 6 Zn at 2.73 to 2.78 Å, 6 As at 2.86 to 2.95 Å and 2 Sr at 3.67 to 3.70 Å. At a charge of +1, with one unpaired electron and 41% of the atoms' spin on one Zn, it has 6 Zn at 2.72 to 2.74 Å, 6 As at 2.91 to 2.96 Å and 2 Sr at 3.62 Å. At a charge of 0, it has 6 Zn at 2.67 to 2.72 Å, 6 As at 2.96 to 3.00 Å and 2 Sr at 3.57 Å.", "At a charge of 0 the defect can capture a hole from the valence-band top, which frees 0.74 eV. The atoms then move, by 1.8 amu^½ Å in mass-weighted distance, and give 0.14 eV to phonons, so the emission peaks at 0.60 eV. Of that relaxation, 0.06 eV is the correction for the cell's size, mostly for the ions' polarisation beyond it. The motion and its forces are only those within the cell. They relax too little within the cell for the phonons' energy to be told from noise, but by a classical estimate the band is 0.20 eV wide at half its height at 300 K. As it came, that energy is 19 meV, for a Huang–Rhys factor of 7.2, which is only for information. The two states' parabolas cross 0.64 eV up, which is the classical barrier to capture without light. Any error in HSE06's gap passes into these energies. With so little relaxation the barrier can't be told from noise either. In our tests in GaN, this method's emission peaks were 0.15 to 0.9 eV too low.", "With the Fermi level at the valence-band top, the formation energy is 6.24 eV at a charge of −2. By these runs that charge is never stable, and in a larger cell the defect may not keep it.", "At a charge of −1, where it isn't stable, the last carriers may be the band's own, which only so small a cell holds near the defect. Each charge's spin was chosen at a k-point that splits degenerate levels, and in PBEsol unless another came close there, so a higher one may be the true one. Only its likeliest places were calculated, so a lower one may have been missed. Only the nearest neighbours are listed, so longer bonds may be left out.", "The remaining notes are on the crystal's structure and ground state.", "Learned potentials relaxed some other structures of this formula and put them higher, and DFT didn't calculate them, so one may still be lower.", "At its size, the gap in r²SCAN is typically 20 to 40% too narrow, by our tests, and can be under half the real one."]}, "run_times": {"this_property": ["Our DFT code, r²SCAN single point (5 atoms, 144 k-points): 5 s on 4 vCPUs (Intel Xeon 6975P-C).", "Our DFT code, HSE06 single point with band energies (5 atoms, 196 k-points, bands at 2 k-points): 94 s on 16 vCPUs (AMD EPYC 7R43).", "Our DFT code, r²SCAN single point with band energies (5 atoms, 196 k-points, bands at 4 k-points): 3 s on 4 vCPUs (Intel Xeon 6975P-C).", "Our DFT code, r²SCAN DFPT Γ-point phonons, permittivity and Born charges with their ground state (5 atoms, 375 k-points, further k-points of its own for the field's response): 43 s on 16 vCPUs (AMD EPYC).", "pydefect, finite-size charge corrections, 13 runs: 2 to 5 s each on 4 vCPUs, summing to 39 s.", "Its runs, timed or not, include those on the perfect crystal, and any on an element, but not those behind its hull of competing phases."]}}